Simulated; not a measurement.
{"step": "SiCl3* → SiCl2* + Cl*", "face": "Mo(110)", "about": "Part of a network of reactions for the thermal atomic layer deposition of Mo on itself. The slab was cut from the crystal at rev-vdW-DF2's lattice (a = 3.149 Å), and is 6.7 Å thick, with its lowest 50% of atoms held. In rev-vdW-DF2's tests of this slab with Cl, CO and an adatom, a finer k-mesh than the energies' moved an energy of adsorption by up to 0.03 eV (1.5%), a wider cell (where the site was the same) by 0.02 eV (0.8%), and more held layers by 0.02 eV (0.9%), where the percentages are of those energies' mean size. ", "method": "Plane-wave PAW DFT in our DFT code. rev-vdW-DF2 made the structures and vibrations, from starts that learned potentials proposed, and r²SCAN+rVV10, optB88-vdW and RPBE are single points on those structures. optB88-vdW is close kin to rev-vdW-DF2, so their agreement shows little, and RPBE has no dispersion, so it binds large fragments too weakly. A star marks what is adsorbed. Each fragment is alone in its cell on a clean face, where a film that grows is crowded and rough. Energies are electronic, with no zero-point energy unless they say so. The slab is Mo64, with its lowest 32 atoms held, in a cell of 1.12 nm² by 25 Å, with a dipole correction. Its k-mesh is 2×2 shifted for structures and 3×3 for energies, which are extrapolated from a Gaussian smearing of 0.2 eV. Each energy had a search for lower electronic states. rev-vdW-DF2's also tested for a magnet, and the other methods have spin only where it found one. Wavenumbers are with the slab held still, so by the reduced mass the stretch of a bond to one of its atoms is too low, by up to about half where that atom is much the lighter. Reactants and products are each at their lowest found, and apart, from runs that aren't among those timed here. Atoms count as bonded within 1.22 times the sum of their covalent radii plus 0.1 Å, and hollows of different stacking aren't told apart.", "search": "The learned potential PET-MAD began 18 scans and 40 guesses with the bonds half made, and refined the lowest, which it also tried at 24 other places. Another learned potential climbed from 32 copies of the lowest tops. DFT tried 2 of the lowest paths, and a lower one may exist. Moves between sites and conformers are taken to be faster than the step. One calculator jumped between all these structures, which is the likely cause of any warning on its trajectory's energy.", "known_errors": ["Against 15 barriers of small molecules on Ru, Rh, Ir and NiAl, derived from measurements (three are those of functionals that match molecular beams, one of them RPBE), the mean absolute error was 0.41 eV (46% of the mean size) in rev-vdW-DF2, 0.50 (55%) in r²SCAN+rVV10, 0.35 (39%) in optB88-vdW and 0.16 (18%) in RPBE. On average rev-vdW-DF2 put the 7 from the gas 0.56 eV (77%) too low, the 5 splittings on the surface 0.29 eV (31%) too low and the 3 recombinations 0.28 eV (22%) too high. In rev-vdW-DF2, 29 differences between them of over 0.2 eV (0.87 on average) were 58% off, and 86% had the right sign. So rev-vdW-DF2 missed our pass mark (0.2 eV and 25%, with differences under 50% off and 85% right in sign). RPBE met it. Trends between faces are barely tested. No measured case had a halogen, a precursor or a large ligand, or was on Mo or a silicide.", "A random 162 steps were searched again on PET-MAD alone, about three times as hard and from another seed. In rev-vdW-DF2 its top was over 0.1 eV lower (about 14% of a typical barrier) in 24, and that much higher in 11. Only 10 of the lower ones were converged saddles that lead to the products, and those were at most 0.5 eV lower.", "As a test of the program alone, VASP made r²SCAN+rVV10 single points on the same structures for 1099 steps of smaller fragments without spin. Its barriers differed from our DFT code's by a mean 0.004 eV (0.6% of their mean size), and by at most 0.03."], "outcome": "The top is a saddle that was converged on DFT's forces, with a negative curvature along its mode. DFT relaxations from its two sides gave the structures before and after it. Those could stop at 0.05 eV/Å, so either may be a shelf and no true minimum. The saddle's mode hardly changes the reacting Cl–Si distance, so it's mainly another motion, such as a turn, a slide or an approach to the slab.", "top_above_the_reactants_eV": {"rev-vdW-DF2": 0.01, "r²SCAN+rVV10": 0.01, "optB88-vdW": 0.02, "RPBE": 0.03, "range": "0.02 eV, of values near zero (0.01 eV without RPBE)"}, "reaction_energy_eV": {"rev-vdW-DF2": -0.94, "r²SCAN+rVV10": -1.0, "optB88-vdW": -0.87, "RPBE": -0.64, "range": "0.36 eV, 42% of their mean size (0.13 eV without RPBE)", "signs": "agree"}, "rates": {"about": "By transition-state theory, at kT/h over the highest in free energy of the top and the two sides, with no tunnelling, diffusion or count of equivalent paths. Where two fragments meet, a constant is per site, and is to be multiplied by both coverages. The adsorbate's atoms vibrate harmonically on a rigid slab, with imaginary modes and those under 50 cm⁻¹ raised to that, which understates the entropy of what is loosely bound.", "°C": [200, 300, 400], "forward": {"rev-vdW-DF2_zero_point_change_to_the_top_eV": -0.01, "rev-vdW-DF2_prefactor_over_the_top_at_300_°C_per_s": "1.6e+12", "log10_rate_constant_per_s": {"rev-vdW-DF2": [12.1, 12.1, 12.2], "r²SCAN+rVV10": [12.2, 12.2, 12.2], "optB88-vdW": [12.0, 12.1, 12.1], "RPBE": [11.9, 12.0, 12.0], "range": [0.3, 0.2, 0.2], "range_without_RPBE": [0.2, 0.1, 0.1]}}, "backward": {"rev-vdW-DF2_zero_point_change_to_the_top_eV": 0.01, "rev-vdW-DF2_prefactor_over_the_top_at_300_°C_per_s": "3.0e+12", "log10_rate_constant_per_s": {"rev-vdW-DF2": [2.3, 4.0, 5.3], "r²SCAN+rVV10": [1.7, 3.6, 4.9], "optB88-vdW": [2.9, 4.6, 5.7], "RPBE": [5.2, 6.5, 7.4], "range": [3.5, 2.9, 2.5], "range_without_RPBE": [1.2, 1.0, 0.8]}}}, "in_rev-vdW-DF2": {"apart": {"SiCl3*": "Cl to 1 Mo (×2); Si to 3 Mo", "Cl*": "Cl to 3 Mo", "SiCl2*": "Cl to 1 Mo (×2); Si to 3 Mo"}, "along_the_path": {"before": {"eV_against_the_top_on_the_structures_mesh": -0.01, "parting_Cl1–Si2_Å": 2.23, "bonded": "Cl to 1 Mo (×2); Si to 3 Mo"}, "top": {"eV_against_the_top_on_the_structures_mesh": 0.0, "parting_Cl1–Si2_Å": 2.28, "bonded": "Cl to 1 Mo (×2); Si to 3 Mo"}, "after": {"eV_against_the_top_on_the_structures_mesh": -0.69, "parting_Cl1–Si2_Å": 3.26, "bonded": "Cl to 3 Mo; Si to 3 Mo; Cl to 1 Mo"}}, "at_the_top": {"bonds_to_the_slab_Å": {"Cl1–Mo(s)": [2.55], "Si2–Mo(s)": [2.44, 2.96, 3.0], "Cl3–Mo(s)": [2.59]}, "own_bonds_Å": {"Cl1–Si2": 2.28, "Si2–Cl3": 2.23, "Si2–Cl4": 2.08}, "bader_charge_e": -0.67, "bader_charges_e": {"Cl1": -0.67, "Si2": 1.41, "Cl3": -0.69, "Cl4": -0.72}, "work_function_eV": {"clean": 4.84, "with_it": 4.97}, "d_band_centre_of_the_bonded_atoms_when_clean_eV": -0.21, "largest_move_of_a_slab_atom_Å": 0.08, "wavenumbers_cm-1": "21i 44 52 84 144 149 166 179 230 294 341 509", "structure_Å": "Cl1 0.00 0.00 2.54; Si2 2.26 0.16 2.25; Cl3 2.24 2.35 2.64; Cl4 2.86 -0.57 4.11; Mo(s) 0.37 -0.47 0.06; Mo(s) 3.11 -0.46 0.04; Mo(s) 2.21 2.19 0.05"}}, "run_times": ["a search for a fragment's poses with the learned potential PET-MAD (68 atoms): 146 s on 16 vCPUs (AMD EPYC).", "a search for a step's saddles with the learned potential PET-MAD (68 atoms): 1,203 s on 16 vCPUs (AMD EPYC).", "rev-vdW-DF2 search for a saddle and its ends in our DFT code, with the learned potential PET-MAD choosing the steps, 2 runs (68 atoms): 232 to 1,738 s each on 16 vCPUs (AMD EPYC).", "rev-vdW-DF2 relaxation of a slab in our DFT code (64 atoms): 29 s on 16 vCPUs (AMD EPYC).", "rev-vdW-DF2 single point on a slab in our DFT code, with a search for lower electronic states, 3 runs (64 to 68 atoms): 20 to 281 s each on 16 vCPUs (AMD EPYC).", "r²SCAN+rVV10 single point on a slab in our DFT code, with a search for lower electronic states, 2 runs (64 to 68 atoms): 148 to 166 s each on 16 vCPUs (AMD EPYC).", "optB88-vdW single point on a slab in our DFT code, with a search for lower electronic states, 2 runs (64 to 68 atoms): 41 to 59 s each on 16 vCPUs (AMD EPYC).", "RPBE single point on a slab in our DFT code, with a search for lower electronic states, 2 runs (64 to 68 atoms): 44 to 45 s each on 16 vCPUs (AMD EPYC).", "searches for saddles and their ends with a learned potential, and not DFT (68 atoms): 27 s on one shared H100.", "rev-vdW-DF2 force constants of an adsorbate by finite differences in our DFT code (68 atoms): 255 s on 16 vCPUs (AMD EPYC)."]}